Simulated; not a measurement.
{"formula": "K2Na2Nd4Nb2O13", "space_group": "C2/c", "property": "relaxed structure and formation energy", "method": {"name": "r²SCAN", "program": "our DFT code", "known_error": "On compounds of trivalent lanthanides with 4f in the core in our tests, it missed measured volumes by 1.5% and five formation enthalpies by 0.1 eV per atom on average. Its competing phases and elements may have used any of our builds. Put on one zero, their energies agreed within 0.13 meV per atom in nine of ten, but about one magnetic run in fifty ended in another state."}, "notes": ["A learned potential took the relaxation's first steps, and DFT finished it. No distortion of lower symmetry was looked for, except any that an order of spins or orbitals brings, so the crystal may be unstable against one.", "The hull is built from a list of measured and predicted phases of these elements, in the same method. Most of those were relaxed by a learned potential and then loosely by DFT, which in a few left the potential's cell as it was.", "A label such as Nd1 counts that element's sites, in the structure's order.", "Our list of phases has no other structure of this formula, so none was compared.", "Nd is calculated as trivalent, with its 4f electrons held in the core, so their moment and levels are left out. Its PAW file is pslibrary's, regenerated with an added f projector that was set by agreement with VASP.", "Holding 4f in the core leaves false steps in formation energy from one lanthanide to the next. In our tests against measurement, and relative to La₂O₃, the sesquioxides in plain r²SCAN are bound too weakly by 0.4 eV for each Pr, 0.25 for Nd and 0.1 for Sm, and too strongly by up to 0.1 for Tb to Er and 0.2 for Tm. Gd's and Lu's, with 4f in the valence, are 0.15 and 0.2 too weak on that scale. The steps are smaller in alloys. The energy above the hull mostly cancels these steps. A frozen 4f shell overstates the lanthanides' contraction. In our r²SCAN tests against measured cells, insulators' volumes were typically 2% too large with Pr or Nd and 1 to 2% too small with Dy to Tm, against 0.5% too large with Y, La or Lu.", "The gap in r²SCAN is usually too narrow, but the 4f levels that are left out, above all Pr's and Tb's, can really lie inside a wide gap, and make the real one narrower still."], "structure": {"cell": {"a": 24.373, "b": 5.736, "c": 11.352, "beta": 116.68}, "sites": [["K", "8f", 0.2492, 0.0502, 0.1327], ["Na", "8f", 0.1595, 0.465, 0.5245], ["Nd", "8f", 0.0641, 0.0451, 0.951], ["Nd", "8f", 0.0642, 0.4631, 0.6744], ["Nb", "8f", 0.1531, 0.0322, 0.2847], ["O", "4e", 0, 0.7417, 0.25], ["O", "8f", 0.0012, 0.2516, 0.4756], ["O", "8f", 0.105, 0.2291, 0.3435], ["O", "8f", 0.1327, 0.1922, 0.6419], ["O", "8f", 0.1341, 0.2682, 0.1427], ["O", "8f", 0.1368, 0.2243, 0.8779], ["O", "8f", 0.2366, 0.0619, 0.3772]], "relaxed_in": "r²SCAN", "before_relaxation": {"source": "a measured one from the Crystallography Open Database", "space_group": "C2/c", "cell": {"a": 24.314, "b": 5.726, "c": 11.332, "beta": 116.73}, "sites": [["K", "8f", 0.2494, 0.0503, 0.1334], ["Na", "8f", 0.1594, 0.4651, 0.5245], ["Nd", "8f", 0.0637, 0.043, 0.95], ["Nd", "8f", 0.0637, 0.4654, 0.6745], ["Nb", "8f", 0.1524, 0.0321, 0.2839], ["O", "4e", 0, 0.7417, 0.25], ["O", "8f", 0.0014, 0.2519, 0.4771], ["O", "8f", 0.1038, 0.2288, 0.3425], ["O", "8f", 0.1323, 0.1897, 0.6409], ["O", "8f", 0.1338, 0.2699, 0.1437], ["O", "8f", 0.1362, 0.2236, 0.8772], ["O", "8f", 0.2358, 0.0623, 0.3774]]}}, "values": {"formation_energy_eV_per_atom": -3.064, "energy_above_hull_meV_per_atom": 0, "band_gap_eV": 4.43, "gap_is_direct": false, "least_direct_gap_eV": 4.45, "density_g_per_cm3": 5.13, "volume_Å3_per_atom": 15.41, "magnetic_order_without_4f_moments": "none", "dimensions_of_bonding": 3, "is_polar": false, "nearest_neighbours_Å": {"Nb–O": 1.83, "Na–O": 2.27, "Nd–O": 2.38, "K–O": 2.83}, "neighbours": {"K": "10 O at 2.83 to 3.27 Å [2 more O at 3.90 to 3.92 Å]", "Na": "5 O at 2.27 to 2.33 Å [NaO₅ square pyramid]", "Nd1 and Nd2": "7 O at 2.38 to 2.58 Å", "Nb": "5 O (1 at 1.83, 3 at 1.95 and 1 at 1.99 Å)", "O1 and O2": "4 Nd at 2.38 to 2.44 Å", "O3": "1 Nb at 1.95 Å, 1 Na at 2.32 Å and 2 Nd at 2.46 Å", "O4, O5 and O6": "1 Nb at 1.95 to 1.99 Å, 1 Na at 2.30 to 2.33 Å, 2 Nd at 2.43 to 2.58 Å and 2 K at 3.12 to 3.27 Å", "O7": "1 Nb at 1.83 Å, 1 Na at 2.27 Å and 4 K at 2.83 to 2.96 Å"}, "shortest_distances_of_other_pairs_Å": {"K–Na": 3.41, "Nd–Nb": 3.42, "Na–Nd": 3.44, "K–Nb": 3.48, "Na–Nb": 3.64, "Nd–Nd": 3.68, "K–K": 3.8}, "lowest_mixture_of_other_formulas": [{"formula": "KNaNdNbO5", "space_group": "P4/nmm", "share_of_atoms": 0.783, "formation_energy_eV_per_atom": -2.902, "structure_is_from": "the Materials Project"}, {"formula": "Nd2O3", "space_group": "Ia-3", "share_of_atoms": 0.217, "formation_energy_eV_per_atom": -3.616, "structure_is_from": "the Materials Project"}], "energy_above_that_mixture_meV_per_atom": -7}, "measured": ["Measured at 294 K: a = 24.314 Å, b = 5.726 Å, c = 11.332 Å and β = 116.73° (Jagau et al., Inorganic Chemistry, 2009; COD 4303012). The relaxed volume is 0.6% larger. In the measured cell, the relaxed fractional coordinates put every atom within 0.03 Å of its measured place.", "Measured: volume 15.31 Å³/atom (294 K, diffraction)."], "notes_on_the_results": {"notes": ["Through its 5 O, Na shares edges with 4 Nd, and corners with 5 Nb. Through its 7 O, each Nd shares edges with 2 Na, 5 Nd and 2 Nb, and corners with 3 Nd. Through its 5 O, Nb shares edges with 4 Nd, and corners with 5 Na. That count leaves out K.", "The formation energy is relative to bcc K, bcc Na, double hcp Nd, bcc Nb and O₂ molecules.", "The relaxed crystal is itself among the listed phases, one from the Materials Project, and the Materials Project or the COD lists a sample in its space group.", "No moments survive from a start with parallel spins.", "The band gap is indirect, from Γ to the zone-boundary point k = (0.5, 0.5, 0). The least direct gap lies at Γ. Here k is in the reciprocal axes of the conventional cell."]}, "run_times": {"relaxation_and_ground_state": ["The learned potential PET-OMat, first guess at the structure, which DFT may not use (46 atoms): 10 s on 4 vCPUs (Intel Xeon).", "Our DFT code, r²SCAN single point, 2 runs (46 atoms): 16 s (16 k-points, spin-polarised) and 30 s (60 k-points) on 16 vCPUs (AMD EPYC).", "Our DFT code, r²SCAN relaxation (46 atoms, 16 k-points, 6 steps): 24 s on 16 vCPUs (AMD EPYC).", "Our DFT code, r²SCAN single point with band energies, 2 runs (46 atoms, 16 k-points): 17 s (bands at 18 k-points) and 32 s (bands at 45 k-points) on 16 vCPUs (AMD EPYC).", "Together these used 32 vCPU-minutes."]}}